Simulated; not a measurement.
{"material": "TiN(001) on ZrO₂(210) (polar orthorhombic hafnia structure)", "family": "metal films on oxides and halides", "design": {"metal": "TiN(001)", "substrate": "o-ZrO2(210)"}, "interface": "TiN(001) on ZrO₂(210) (polar orthorhombic hafnia structure)", "metal_structure": "rock salt", "model": "A clean film on a clean face, at 0 K. It is strained to a common cell with at least six of its atoms to a layer, and never to a smaller one or a multiple of that, even where the two lattices match, so it usually meets the face at many different sites. The work of adhesion is the work to part them, or twice the metal's surface energy if that is less. The contact angle follows from it by the Young–Dupré equation.", "method": "r²SCAN+rVV10 with PAW at 450 eV, in the DFT code. The learned potential PET-MAD searched for the face's reconstruction and the film's placing, and DFT relaxed the lowest that it found, with the ceramic's lower half held and the film's outer layers rigid. There is no dipole correction. Each material's crystal and surface energy, and an insulator's band edges, were calculated once beforehand, and aren't among this design's timed runs.", "check_against_measurements": {"summary": "The work of adhesion was compared with published wetting, mostly read at second hand (Harding 1970, Ogino 1973, Li 1992, Gladkikh 2015, and others). Nearly all is of liquid drops, whose works were divided by 0.78, the median ratio of the liquids' measured tensions to the calculated surface energies. On 46 pairs, changes were 0.73 J/m² off, against 0.84 for predicting none, but changes of substrate alone were no better than predicting none, and Fe, Co and Ni on silica came out about 1 J/m² too low. So the least change is supported only for a change of metal. A single contact angle, fitted to all pairs, does better, at 0.60. Pairs that reacted in the laboratory were left out, though some are allowed here, such as Ti on MgO. The angle was not scored, and the height and the barrier are unchecked. Three pairs that were found later, on Y₂O₃ and BaTiO₃, were missed by 0.4 to 0.6 J/m², and leave those figures nearly as they are. Only 16 of the listed crystals were compared, so the rest are unchecked, as are films of Sb, Bi and compounds.", "properties": {"work of adhesion": {"bar": "missed, with an error in a change of 0.73 J/m² where at most 0.45 was allowed, and 73% of signs right where 80% were needed", "least_change_taken_as_resolved": "0.8 J/m²"}}, "failed": {"a work of adhesion's change between two substrates": "an error in a change of 0.68 J/m², against a bar of 0.45 and 0.60 for predicting no change"}}, "warnings": ["The film is perfectly ordered, and none of its elements is let gather at a face. Its contact angle is only formal."], "work_of_adhesion_J_per_m2": 1.17, "work_to_part_J_per_m2": 1.17, "work_to_part_before_sides_relax_J_per_m2": 1.98, "work_to_part_by_PET_MAD_J_per_m2": 0.83, "given_back_as_sides_relax_J_per_m2": {"film": 0.34, "ceramic": 0.46}, "contact_angle_degrees": 110, "metal_surface_energy_J_per_m2": 1.78, "ceramic_surface_energy_mean_of_both_faces_J_per_m2": 1.75, "first_layer_above_highest_ceramic_atom_angstrom": 1.97, "first_layer_to_nearest_ceramic_atom": {"N–O": {"least_angstrom": 2.51, "mean_angstrom": 2.83, "film_atoms": 13, "film_atoms_near_the_least": 7, "near_means_within_angstrom": 0.35}, "N–Zr": {"least_angstrom": 2.22, "mean_angstrom": 3.18, "film_atoms": 13, "film_atoms_near_the_least": 3, "near_means_within_angstrom": 0.35}, "Ti–O": {"least_angstrom": 2.03, "mean_angstrom": 2.74, "film_atoms": 13, "film_atoms_near_the_least": 5, "near_means_within_angstrom": 0.35}, "Ti–Zr": {"least_angstrom": 2.98, "mean_angstrom": 3.26, "film_atoms": 13, "film_atoms_near_the_least": 7, "near_means_within_angstrom": 0.35}}, "in_the_top_angstrom_of_a_cell_of_the_bare_face": "4 O and 2 Zr", "area_angstrom2": 116.1, "film_principal_strains": [0.0595, -0.056], "angle_as_laid_between_film_shortest_in_plane_bond_and_face_shortest_repeat_degrees": 12.7, "k_mesh": [3, 2, 1], "electron_barrier_with_HSE06_edges_eV": 1.24, "ceramic_HSE06_gap_on_its_mesh_eV": 5.52, "barrier_range_over_the_middle_atoms_eV": 1.07, "barrier_definition": "The bulk's HSE06 conduction edge, lined up on the electrostatic potential at the slab's middle atoms, less the slab's r²SCAN+rVV10 Fermi level. The range is the span of those atoms' line-ups. That span is between single sites of a thin, relaxed slab, and isn't the mean's error. In 173 test designs the innermost atoms alone moved the mean by at most about 0.25 eV.", "bulk_HSE06_and_r2SCAN_edges_seconds_on_16_CPUs": 137, "crystals": ["ZrO₂ is indexed in Pca21, with a = 5.271 Å, b = 5.061 Å, c = 5.084 Å, as DFT relaxed it. It started from the Materials Project's entry mp-556605, which PET-MAD relaxed first."], "structure_relaxed_by_PET_MAD": {"cell_angstrom": [[0.0, 10.169, 0.0], [-11.413, 0.0, 0.0], [0.0, 0.0, 28.207]], "elements": ["O", "O", "Zr", "Zr", "Zr", "Zr", "O", "O", "O", "O", "O", "O", "O", "O", "O", "O", "O", "O", "Zr", "Zr", "Zr", "Zr", "O", "O", "O", "O", "Zr", "Zr", "Zr", "Zr", "O", "O", "O", "O", "O", "O", "O", "O", "O", "O", "O", "O", "Zr", "Zr", "Zr", "Zr", "O", "O", "O", "O", "Zr", "Zr", "Zr", "Zr", "O", "O", "O", "O", "O", "O", "O", "O", "O", "O", "O", "O", "Zr", "Zr", "Zr", "Zr", "O", "O", "O", "O", "Zr", "Zr", "Zr", "Zr", "O", "O", "O", "O", "O", "O", "O", "O", "O", "O", "O", "O", "Zr", "Zr", "Zr", "Zr", "O", "O", "Ti", "Ti", "Ti", "Ti", "Ti", "Ti", "Ti", "Ti", "Ti", "Ti", "Ti", "Ti", "Ti", "N", "N", "N", "N", "N", "N", "N", "N", "N", "N", "N", "N", "N", "Ti", "Ti", "Ti", "Ti", "Ti", "Ti", "Ti", "Ti", "Ti", "Ti", "Ti", "Ti", "Ti", "N", "N", "N", "N", "N", "N", "N", "N", "N", "N", "N", "N", "N", "Ti", "Ti", "Ti", "Ti", "Ti", "Ti", "Ti", "Ti", "Ti", "Ti", "Ti", "Ti", "Ti", "N", "N", "N", "N", "N", "N", "N", "N", "N", "N", "N", "N", "N", "Ti", "Ti", "Ti", "Ti", "Ti", "Ti", "Ti", "Ti", "Ti", "Ti", "Ti", "Ti", "Ti", "N", "N", "N", "N", "N", "N", "N", "N", "N", "N", "N", "N", "N"], "positions_angstrom": [[-1.14, 0.905, 5.537], [-1.14, 5.989, 5.537], [-11.19, 2.089, 6.309], [-11.19, 7.173, 6.309], [-5.427, 0.148, 6.143], [-5.427, 5.232, 6.143], [-6.975, 1.186, 5.5], [-6.975, 6.27, 5.5], [-3.834, 1.357, 6.306], [-3.834, 6.442, 6.306], [-3.708, 3.948, 6.546], [-3.708, 9.032, 6.546], [-9.582, 0.937, 6.485], [-9.582, 6.022, 6.485], [-9.53, 3.463, 6.622], [-9.53, 8.547, 6.622], [-6.193, 3.498, 6.89], [-6.193, 8.583, 6.89], [-7.883, 2.297, 6.917], [-7.883, 7.381, 6.917], [-2.206, 0.11, 7.046], [-2.206, 5.194, 7.046], [-0.918, 3.475, 7.254], [-0.918, 8.559, 7.254], [-5.745, 0.954, 7.963], [-5.745, 6.038, 7.963], [-4.341, 2.63, 7.973], [-4.341, 7.714, 7.973], [-9.827, 10.003, 8.22], [-9.827, 4.919, 8.22], [-0.275, 0.998, 8.043], [-0.275, 6.083, 8.043], [-8.247, 1.211, 8.626], [-8.247, 6.296, 8.626], [-8.144, 3.771, 8.846], [-8.144, 8.855, 8.846], [-2.832, 1.285, 8.72], [-2.832, 6.37, 8.72], [-2.765, 3.809, 9.026], [-2.765, 8.893, 9.026], [-10.61, 3.28, 9.332], [-10.61, 8.365, 9.332], [-1.084, 2.549, 9.271], [-1.084, 7.633, 9.271], [-6.64, 0.007, 9.559], [-6.64, 5.091, 9.559], [-5.507, 3.253, 9.575], [-5.507, 8.337, 9.575], [-10.06, 0.741, 10.383], [-10.065, 5.846, 10.35], [-8.887, 2.503, 10.317], [-8.888, 7.606, 10.354], [-3.02, 0.047, 10.574], [-2.998, 5.124, 10.582], [-4.903, 0.766, 10.608], [-4.916, 5.824, 10.593], [-1.378, 1.27, 10.894], [-1.329, 6.346, 10.893], [-1.222, 3.807, 11.19], [-1.3, 8.887, 11.14], [-7.43, 1.197, 11.161], [-7.366, 6.33, 11.108], [-7.282, 3.779, 11.249], [-7.247, 8.835, 11.292], [-3.72, 3.5, 11.88], [-3.794, 8.685, 11.837], [-5.672, 2.448, 11.618], [-5.588, 7.561, 11.648], [-11.229, -0.055, 11.841], [-11.124, 5.079, 11.923], [-9.735, 3.357, 11.98], [-9.71, 8.632, 12.039], [-2.995, 0.912, 12.843], [-3.231, 6.062, 12.553], [-1.779, 2.643, 12.826], [-1.972, 7.699, 12.768], [-7.544, 9.863, 13.059], [-7.51, 4.988, 12.888], [-8.941, 0.864, 14.127], [-9.42, 5.85, 13.029], [-5.937, 1.001, 13.263], [-5.918, 6.144, 13.348], [-5.857, 3.597, 13.286], [-5.896, 8.698, 13.411], [-0.108, 1.39, 13.161], [-0.494, 6.383, 13.334], [-0.196, 3.788, 13.69], [-0.35, 8.895, 13.614], [-8.152, 3.682, 14.292], [-8.267, 8.104, 14.282], [-9.92, 2.667, 13.891], [-10.206, 7.562, 13.832], [-4.324, 9.919, 13.788], [-4.312, 4.753, 13.613], [-2.752, 3.755, 14.345], [-3.188, 8.276, 14.326], [-7.41, 13.726, 16.198], [-8.047, 7.548, 16.182], [-10.033, 5.108, 16.442], [-8.996, 11.287, 16.361], [-10.993, 9.045, 16.495], [-12.609, 6.645, 16.476], [-14.231, 4.273, 16.348], [-11.776, 12.926, 16.541], [-13.411, 10.589, 16.503], [-15.099, 8.197, 16.3], [-5.606, 5.914, 16.465], [-16.182, 12.182, 16.435], [-6.43, 9.818, 16.528], [-6.895, 11.768, 16.306], [-7.756, 5.556, 16.322], [-9.652, 13.279, 16.248], [-8.583, 9.421, 16.483], [-10.443, 7.098, 16.09], [-12.157, 4.706, 16.376], [-13.879, 12.491, 16.435], [-11.316, 10.966, 16.328], [-12.999, 8.621, 16.412], [-14.756, 6.236, 16.27], [-5.152, 3.963, 16.163], [-15.669, 10.221, 16.059], [-5.983, 7.863, 16.311], [-5.167, 3.938, 18.454], [-5.978, 7.853, 18.489], [-7.776, 5.511, 18.434], [-6.9, 11.798, 18.466], [-8.615, 9.41, 18.507], [-10.399, 7.063, 18.454], [-12.128, 4.726, 18.512], [-9.518, 13.315, 18.434], [-11.255, 10.972, 18.506], [-13.045, 8.613, 18.52], [-14.812, 6.27, 18.443], [-13.962, 12.538, 18.512], [-15.676, 10.18, 18.439], [-7.352, 13.73, 18.393], [-8.196, 7.459, 18.424], [-9.951, 5.11, 18.438], [-9.074, 11.366, 18.45], [-10.83, 9.011, 18.474], [-12.604, 6.663, 18.474], [-14.353, 4.322, 18.456], [-11.723, 12.924, 18.504], [-13.477, 10.58, 18.483], [-15.212, 8.235, 18.428], [-5.58, 5.891, 18.452], [-16.12, 12.15, 18.437], [-6.439, 9.815, 18.492], [-7.326, 13.714, 20.594], [-8.204, 7.456, 20.594], [-9.96, 5.109, 20.594], [-9.082, 11.367, 20.594], [-10.837, 9.02, 20.594], [-12.593, 6.674, 20.594], [-14.349, 4.327, 20.594], [-11.715, 12.932, 20.594], [-13.471, 10.585, 20.594], [-15.227, 8.238, 20.594], [-5.57, 5.892, 20.594], [-16.105, 12.149, 20.594], [-6.448, 9.803, 20.594], [-6.887, 11.758, 20.594], [-7.765, 5.501, 20.594], [-9.52, 13.323, 20.594], [-8.643, 9.412, 20.594], [-10.398, 7.065, 20.594], [-12.154, 4.718, 20.594], [-13.91, 12.54, 20.594], [-11.276, 10.976, 20.594], [-13.032, 8.629, 20.594], [-14.788, 6.283, 20.594], [-5.131, 3.936, 20.594], [-15.666, 10.194, 20.594], [-6.009, 7.847, 20.594], [-5.131, 3.936, 22.707], [-6.009, 7.847, 22.707], [-7.765, 5.5, 22.707], [-6.887, 11.758, 22.707], [-8.643, 9.412, 22.707], [-10.398, 7.065, 22.707], [-12.154, 4.718, 22.707], [-9.52, 13.323, 22.707], [-11.276, 10.976, 22.707], [-13.032, 8.629, 22.707], [-14.788, 6.283, 22.707], [-13.91, 12.54, 22.707], [-15.666, 10.194, 22.707], [-7.326, 13.714, 22.707], [-8.204, 7.456, 22.707], [-9.96, 5.109, 22.707], [-9.082, 11.367, 22.707], [-10.837, 9.02, 22.707], [-12.593, 6.674, 22.707], [-14.349, 4.327, 22.707], [-11.715, 12.932, 22.707], [-13.471, 10.585, 22.707], [-15.227, 8.238, 22.707], [-5.57, 5.892, 22.707], [-16.105, 12.149, 22.707], [-6.448, 9.803, 22.707]]}, "structure_relaxed_by_DFT": {"cell_angstrom": [[0.0, 10.169, 0.0], [-11.413, 0.0, 0.0], [0.0, 0.0, 28.207]], "elements": ["O", "O", "Zr", "Zr", "Zr", "Zr", "O", "O", "O", "O", "O", "O", "O", "O", "O", "O", "O", "O", "Zr", "Zr", "Zr", "Zr", "O", "O", "O", "O", "Zr", "Zr", "Zr", "Zr", "O", "O", "O", "O", "O", "O", "O", "O", "O", "O", "O", "O", "Zr", "Zr", "Zr", "Zr", "O", "O", "O", "O", "Zr", "Zr", "Zr", "Zr", "O", "O", "O", "O", "O", "O", "O", "O", "O", "O", "O", "O", "Zr", "Zr", "Zr", "Zr", "O", "O", "O", "O", "Zr", "Zr", "Zr", "Zr", "O", "O", "O", "O", "O", "O", "O", "O", "O", "O", "O", "O", "Zr", "Zr", "Zr", "Zr", "O", "O", "Ti", "Ti", "Ti", "Ti", "Ti", "Ti", "Ti", "Ti", "Ti", "Ti", "Ti", "Ti", "Ti", "N", "N", "N", "N", "N", "N", "N", "N", "N", "N", "N", "N", "N", "Ti", "Ti", "Ti", "Ti", "Ti", "Ti", "Ti", "Ti", "Ti", "Ti", "Ti", "Ti", "Ti", "N", "N", "N", "N", "N", "N", "N", "N", "N", "N", "N", "N", "N", "Ti", "Ti", "Ti", "Ti", "Ti", "Ti", "Ti", "Ti", "Ti", "Ti", "Ti", "Ti", "Ti", "N", "N", "N", "N", "N", "N", "N", "N", "N", "N", "N", "N", "N", "Ti", "Ti", "Ti", "Ti", "Ti", "Ti", "Ti", "Ti", "Ti", "Ti", "Ti", "Ti", "Ti", "N", "N", "N", "N", "N", "N", "N", "N", "N", "N", "N", "N", "N"], "positions_angstrom": [[-1.14, 0.905, 5.537], [-1.14, 5.989, 5.537], [-11.19, 2.089, 6.309], [-11.19, 7.173, 6.309], [-5.427, 0.148, 6.143], [-5.427, 5.232, 6.143], [-6.975, 1.186, 5.5], [-6.975, 6.27, 5.5], [-3.834, 1.357, 6.306], [-3.834, 6.442, 6.306], [-3.708, 3.948, 6.546], [-3.708, 9.032, 6.546], [-9.582, 0.937, 6.485], [-9.582, 6.022, 6.485], [-9.53, 3.463, 6.622], [-9.53, 8.547, 6.622], [-6.193, 3.498, 6.89], [-6.193, 8.583, 6.89], [-7.883, 2.297, 6.917], [-7.883, 7.381, 6.917], [-2.206, 0.11, 7.046], [-2.206, 5.194, 7.046], [-0.918, 3.475, 7.254], [-0.918, 8.559, 7.254], [-5.745, 0.954, 7.963], [-5.745, 6.038, 7.963], [-4.341, 2.63, 7.973], [-4.341, 7.714, 7.973], [-9.827, 10.003, 8.22], [-9.827, 4.919, 8.22], [-0.275, 0.998, 8.043], [-0.275, 6.083, 8.043], [-8.247, 1.211, 8.626], [-8.247, 6.296, 8.626], [-8.144, 3.771, 8.846], [-8.144, 8.855, 8.846], [-2.832, 1.285, 8.72], [-2.832, 6.37, 8.72], [-2.765, 3.809, 9.026], [-2.765, 8.893, 9.026], [-10.61, 3.28, 9.332], [-10.61, 8.365, 9.332], [-1.084, 2.549, 9.271], [-1.084, 7.633, 9.271], [-6.64, 0.007, 9.559], [-6.64, 5.091, 9.559], [-5.507, 3.253, 9.575], [-5.507, 8.337, 9.575], [-10.054, 0.727, 10.363], [-10.062, 5.836, 10.323], [-8.89, 2.501, 10.345], [-8.892, 7.598, 10.373], [-3.014, 0.052, 10.606], [-3.006, 5.112, 10.62], [-4.896, 0.768, 10.573], [-4.917, 5.822, 10.569], [-1.347, 1.265, 10.86], [-1.333, 6.35, 10.875], [-1.219, 3.813, 11.16], [-1.269, 8.897, 11.138], [-7.417, 1.204, 11.114], [-7.361, 6.33, 11.097], [-7.273, 3.784, 11.248], [-7.231, 8.831, 11.278], [-3.717, 3.489, 11.852], [-3.781, 8.651, 11.775], [-5.667, 2.442, 11.642], [-5.573, 7.554, 11.675], [-11.213, -0.047, 11.878], [-11.123, 5.066, 11.943], [-9.749, 3.347, 11.959], [-9.71, 8.62, 12.008], [-2.994, 0.891, 12.766], [-3.236, 6.051, 12.558], [-1.791, 2.644, 12.8], [-1.966, 7.695, 12.76], [-7.566, 9.815, 13.055], [-7.504, 4.988, 12.898], [-8.98, 0.833, 13.99], [-9.423, 5.824, 13.028], [-5.94, 0.998, 13.233], [-5.91, 6.148, 13.358], [-5.83, 3.609, 13.282], [-5.861, 8.694, 13.413], [-0.15, 1.396, 13.18], [-0.5, 6.39, 13.331], [-0.204, 3.804, 13.642], [-0.324, 8.91, 13.635], [-8.128, 3.625, 14.198], [-8.255, 8.113, 14.186], [-9.935, 2.655, 13.925], [-10.195, 7.552, 13.856], [-4.325, 9.94, 13.796], [-4.31, 4.757, 13.695], [-2.735, 3.708, 14.294], [-3.182, 8.279, 14.256], [-7.452, 13.7, 16.122], [-8.117, 7.544, 16.157], [-10.016, 5.118, 16.343], [-8.932, 11.314, 16.292], [-11.048, 9.06, 16.361], [-12.606, 6.65, 16.368], [-14.175, 4.293, 16.289], [-11.794, 12.929, 16.437], [-13.475, 10.592, 16.406], [-15.096, 8.187, 16.224], [-5.714, 5.91, 16.342], [-16.256, 12.187, 16.329], [-6.435, 9.8, 16.421], [-6.899, 11.761, 16.23], [-7.794, 5.541, 16.228], [-9.667, 13.268, 16.152], [-8.599, 9.427, 16.397], [-10.41, 7.114, 16.048], [-12.152, 4.718, 16.311], [-13.879, 12.499, 16.376], [-11.355, 10.979, 16.27], [-13.027, 8.626, 16.352], [-14.768, 6.223, 16.153], [-5.148, 3.971, 16.08], [-15.681, 10.221, 15.998], [-6.011, 7.851, 16.268], [-5.17, 3.943, 18.332], [-6.023, 7.837, 18.391], [-7.787, 5.5, 18.363], [-6.913, 11.787, 18.394], [-8.655, 9.407, 18.403], [-10.357, 7.087, 18.29], [-12.162, 4.726, 18.43], [-9.509, 13.314, 18.314], [-11.26, 10.977, 18.397], [-13.073, 8.607, 18.444], [-14.828, 6.26, 18.324], [-13.965, 12.537, 18.426], [-15.67, 10.175, 18.281], [-7.352, 13.723, 18.32], [-8.205, 7.456, 18.344], [-9.971, 5.112, 18.348], [-9.086, 11.364, 18.372], [-10.86, 9.018, 18.376], [-12.604, 6.669, 18.373], [-14.363, 4.321, 18.371], [-11.726, 12.93, 18.405], [-13.49, 10.578, 18.386], [-15.235, 8.224, 18.353], [-5.598, 5.888, 18.352], [-16.132, 12.146, 18.34], [-6.449, 9.81, 18.387], [-7.339, 13.712, 20.498], [-8.217, 7.454, 20.498], [-9.973, 5.107, 20.498], [-9.095, 11.365, 20.498], [-10.851, 9.018, 20.498], [-12.606, 6.672, 20.498], [-14.362, 4.325, 20.498], [-11.729, 12.929, 20.498], [-13.484, 10.583, 20.498], [-15.24, 8.236, 20.498], [-5.583, 5.889, 20.498], [-16.118, 12.147, 20.498], [-6.461, 9.8, 20.498], [-6.9, 11.756, 20.498], [-7.778, 5.498, 20.498], [-9.534, 13.32, 20.498], [-8.656, 9.409, 20.498], [-10.412, 7.063, 20.498], [-12.168, 4.716, 20.498], [-13.923, 12.538, 20.498], [-11.29, 10.974, 20.498], [-13.046, 8.627, 20.498], [-14.801, 6.281, 20.498], [-5.144, 3.934, 20.498], [-15.679, 10.192, 20.498], [-6.022, 7.845, 20.498], [-5.144, 3.934, 22.611], [-6.022, 7.845, 22.611], [-7.778, 5.498, 22.611], [-6.9, 11.756, 22.611], [-8.656, 9.409, 22.611], [-10.412, 7.063, 22.611], [-12.168, 4.716, 22.611], [-9.534, 13.32, 22.611], [-11.29, 10.974, 22.611], [-13.046, 8.627, 22.611], [-14.801, 6.28, 22.611], [-13.923, 12.538, 22.611], [-15.679, 10.192, 22.611], [-7.339, 13.712, 22.611], [-8.217, 7.454, 22.611], [-9.973, 5.107, 22.611], [-9.095, 11.365, 22.611], [-10.851, 9.018, 22.611], [-12.606, 6.672, 22.611], [-14.362, 4.325, 22.611], [-11.729, 12.929, 22.611], [-13.484, 10.583, 22.611], [-15.24, 8.236, 22.611], [-5.583, 5.889, 22.611], [-16.118, 12.147, 22.611], [-6.461, 9.8, 22.611]]}, "run_times": ["search of a film's placings with PET-MAD (200 atoms): 192 s on 16 vCPUs (AMD EPYC).", "r²SCAN+rVV10 relaxation of a slab, 5 runs (96 to 200 atoms): 60 to 1,031 s each on 16 vCPUs (AMD EPYC, Intel Xeon).", "r²SCAN+rVV10 levels of a slab (200 atoms): 129 s on 16 vCPUs (AMD EPYC)."]}